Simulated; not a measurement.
{"formula": "NbIr", "space_group": "P4/mmm", "property": "phonon-limited electrical resistivity", "method": {"name": "An attempt at harmonic phonons and their coupling to the electrons by linear response in r²SCAN, without spin–orbit coupling", "program": "dft", "known_error": "In our tests, several metals that have been made had an imaginary phonon in PBEsol, and of the 48 that didn't, three had one in r²SCAN."}, "values": {"resistivity_300K_microohm_cm": null}, "structure": {"cell": {"a": 2.861, "c": 3.869}, "sites": [["Nb", "1a", 0, 0, 0], ["Ir", "1d", 0.5, 0.5, 0.5]], "relaxed_in": "r²SCAN", "starting_structure": "a measured one from the Crystallography Open Database"}, "ground_state": {"method": "r²SCAN", "program": "dft", "energy_above_hull_meV_per_atom": 0, "magnetic_order": "none"}, "notes_on_the_results": {"notes": ["No value is given. In r²SCAN it has an imaginary harmonic phonon, of 4.5i meV at q = (0.25, 0.25, 0.5) in the reciprocal axes of the cell that is given. The crystal may distort, or be held by its atoms' own motion, or the functional may be wrong. A mode this small can also come from too few k-points. In that phonon, Nb has 73% of the atoms' mean square displacement and Ir 27%. That displacement is 73% in the plane of a and b and 27% along c. Of the mean square motion between Nb and its nearest neighbours (Ir and Nb), 27% is along the bonds and the rest across them. The run stops at the first phonon past about 2.5i meV, so any that it hadn't reached may be more strongly imaginary. Spin–orbit coupling is left out, which may matter with Ir."]}, "run_times": {"this_property": ["r²SCAN single point (2 atoms, 256 k-points): 4 s on 4 vCPUs (AMD EPYC).", "r²SCAN relaxation, 2 runs (2 atoms): 11 s (2,800 k-points, 4 steps) and 14 s (6,760 k-points, 3 steps) on 4 vCPUs (AMD EPYC).", "r²SCAN DFPT electron–phonon coupling with its ground state, Boltzmann resistivity and Eliashberg equations, stopped early after an imaginary phonon (2 atoms, 864 k-points, 32-point q-mesh): 2.6 min on 16 vCPUs (AMD EPYC).", "Together these used 44 vCPU-minutes."]}}